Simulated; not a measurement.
{"formula": "NaBa2TcN4", "space_group": "Pmmn", "property": "orbital make-up of the electronic states", "method": {"name": "r²SCAN, with Löwdin's projections of the states", "program": "our DFT code", "known_error": "In our tests on 61 crystals, our DFT code and VASP agreed within 0.05 eV on a centre and 1 point on a share nine times in ten, but another choice of orbitals often changes a share by 10 to 60% of itself, and typically moves a centre by 0.1 eV, or by 0.3 for an early metal's d and 0.7 for a metal's p."}, "notes": ["Our DFT code projects the states on free atoms' orbitals, made orthogonal by Löwdin's method, and our own script averages over energy, so counts and shares are approximate.", "A shell's centre is the mean energy of the middle 80% of its filled states, over all its element's atoms, and its marks are the means around their 10% and 90% points. Its count includes its share of the bonds, so a formally empty shell has one too.", "What a shell has below the lowest energy that is counted, as in the 2s bands of N, O and F, is left out, so its count can be short.", "Energies are from the valence-band top, and states are counted down to −12 eV, or −17 for Ba 5p. A shell may have gaps between its marks, so its centre is a mean and needn't be a level. Weight in a distant band can pull a mark far out, and the centre too.", "The shares of the highest filled and the lowest empty state are means over any states that are degenerate with them. Those within 0.3 eV can differ, since a flatter band nearby can outweigh that state.", "The rest of the states lies in shells that aren't named, such as most elements' outer s, or in no orbital, as between the atoms. Most metals' empty p shells aren't projected on, so their neighbours' counts and shares take in part of that weight.", "The empty d shell of Ba is projected on for the shares, and not for the counts.", "The d shell of Ba is wide enough to take in part of the neighbours' states, so its weight in the filled states can be too high.", "These states are calculated without spin–orbit coupling, which would split Ba 5p.", "The remaining notes are on the crystal's structure and ground state.", "The gap in r²SCAN is typically 20 to 30% too narrow, by our tests."], "values": {"filled_shells": {"Ba 5p": {"electrons_per_atom": 5.9, "centre_eV": -11.94, "lower_mark_eV": -13.4, "upper_mark_eV": -11.0}, "Tc 4d": {"electrons_per_atom": 4.7, "centre_eV": -4.06, "lower_mark_eV": -5.4, "upper_mark_eV": -3.8}, "N 2p": {"electrons_per_atom": 4.3, "centre_eV": -1.94, "lower_mark_eV": -4.2, "upper_mark_eV": -0.4}}, "shares_within_0.3_eV_of_the_valence_band_top_percent": {"N 2p": 92, "Ba 5d": 3, "the rest": 4}, "shares_within_0.3_eV_of_the_conduction_band_bottom_percent": {"Tc 4d": 36, "Ba 5d": 27, "N 2p": 17, "the rest": 20}, "shares_of_the_highest_filled_state_percent": {"N 2p": 92, "Ba 5d": 4, "the rest": 4}, "shares_of_the_lowest_empty_state_percent": {"Tc 4d": 35, "Ba 5d": 28, "N 2p": 13, "the rest": 24}}, "structure": {"origin_choice": 2, "cell": {"a": 6.006, "b": 7.851, "c": 6.39}, "sites": [["Na", "2a", 0.25, 0.25, 0.2387], ["Ba", "4e", 0.25, 0.0019, 0.7726], ["Tc", "2b", 0.25, 0.75, 0.2087], ["N", "4e", 0.25, 0.5556, 0.3588], ["N", "4f", 0.5102, 0.25, 0.9631]], "relaxed_in": "r²SCAN", "starting_structure": "a calculated one from the Alexandria database"}, "ground_state": {"method": "r²SCAN", "program": "our DFT code", "energy_above_hull_meV_per_atom": 0, "magnetic_order": "none"}, "notes_on_the_results": {"notes": ["The highest energy at which Ba 5p holds most of the states is −11.08 eV, and the next band begins 6.55 eV above that."]}, "run_times": {"this_property": ["Our DFT code, r²SCAN single point with density of states, 2 runs (16 atoms, 4×4×4 k-mesh, 567-point k-mesh for the density of states): 24 to 32 s each on 16 vCPUs (Intel Xeon).", "Of these, the runs added for the analysis of the shells (methods run: r²SCAN) used 6.4 vCPU-minutes.", "Of these, the runs added for the analysis of the band edges (methods run: r²SCAN) used 8.5 vCPU-minutes.", "A calculation may also rest on runs that weren't added for it."]}}